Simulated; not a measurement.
{"formula": "TiGeO4", "space_group": "Cmmm", "property": "point defect", "of": {"defect": "Ti vacancy"}, "method": {"name": "r²SCAN supercell at one k-point, searched from several starting structures in PBEsol, corrected for its size, and set against HSE06's band edges", "program": "VASP 6.6.1, with our DFT code for the band edges and the permittivity, our DFT code for the search for higher spins, and pydefect 0.10.1 for the correction", "known_error": "This sort of defect wasn't checked systematically, but donors' levels deeper than 0.1 eV were 0.4 eV from measured ones on average, and anion vacancies' 0.6 eV; formation energies were 0.5 eV off for Schottky and Frenkel pairs, nearly all in halides, and a like calculation of neutral oxygen vacancies was 0.8 eV off."}, "notes": ["Charges from +2 to −4 were calculated, in a supercell of 78 atoms whose images lie 9.5 Å apart. There, at one mean-value k-point, away from Γ, VASP relaxed 39 defect structures with PBEsol, and then, with r²SCAN, the best at each charge that the defect held. A relaxation stops, often at its first step in the second functional, once it is predicted to gain under 4 meV more in the first or 8 meV in the second, and that gain is counted. One that runs out of steps may have up to 50 meV left. The size correction (after Kumagai and Oba) uses a static permittivity of 23 to 109 by axis.", "At a charge of −2 or above, the vacancy's holes can bond the anions around it in many ways. So further starting structures brought those anions together, or moved one towards the empty site. The most promising new structures, if any, were also relaxed in r²SCAN, and count where it finds them clearly lower. A still lower one isn't ruled out.", "O₂ is taken as no richer than at 1000 K and 1 bar, and all else is at 0 K.", "The remaining notes are on the crystal's structure and ground state.", "The gap in r²SCAN is typically 20 to 30% too narrow, by our tests."], "caution": "Some of these results are doubtful; see the notes after them.", "values": {"host_band_gap_eV": 2.9, "stable_charges": null, "transition_levels": [{"charges": "+2/+1", "above_valence_band_eV": null, "below_conduction_band_eV": null}, {"charges": "+1/0", "above_valence_band_eV": null, "below_conduction_band_eV": null}, {"charges": "0/-4", "above_valence_band_eV": 1.18, "below_conduction_band_eV": 1.72}], "formation_energy_with_fermi_level_at_valence_band_top_eV": {"+2": null, "+1": null, "0": 7.03, "-1": 8.46, "-4": null}, "formation_energy_with_fermi_level_in_mid_gap_eV": null, "growth_for_these_energies": {"favours_the_defect": "most", "chemical_potentials_from_elements_at_0_K_eV": {"Ti": -7.78}, "in_equilibrium_with": ["the phases into which the crystal would decompose, in its place", "O₂ gas at 1000 K and 1 bar", "solid TiO₂ from the Materials Project"]}, "opposite_growth": {"chemical_potentials_from_elements_at_0_K_eV": {"Ti": -4.53}, "in_equilibrium_with": ["the phases into which the crystal would decompose, in its place", "elemental Ge", "solid GeO₂ from the Materials Project", "solid TiO₂ from the Materials Project"], "adds_to_formation_energy_eV": 3.25}, "unpaired_electrons": {"+2": 2, "+1": 1, "0": 0, "-4": null}}, "structure": {"cell": {"a": 6.384, "b": 6.42, "c": 2.894}, "sites": [["Ti", "2a", 0, 0, 0], ["Ge", "2c", 0.5, 0, 0.5], ["O", "4h", 0.2002, 0, 0.5], ["O", "4i", 0, 0.3098, 0]], "relaxed_in": "r²SCAN", "starting_structure": "a calculated one, made by putting other elements into a structure from the Materials Project or the Crystallography Open Database and relaxing it with the learned potential PET-OMat"}, "ground_state": {"method": "r²SCAN", "program": "our DFT code", "energy_above_hull_meV_per_atom": 15, "magnetic_order": "none"}, "notes_on_the_results": {"notes": ["Aligned by the mean electrostatic potential, HSE06's valence-band top lies 0.77 eV below r²SCAN's, and its conduction-band bottom 0.44 eV above r²SCAN's, whose gap is 1.68 eV with the supercell's settings. Unless it is said below, a deep level stays put while those edges move, so its depth changes by that edge's shift.", "The level (0/−4) takes more than one electron at once, but the energy at a charge of −2 isn't settled, so a negative U isn't shown.", "At a charge of −4, its 6 nearest O (at first 1.93 to 1.99 Å away) move about 0.1 Å outwards. At a charge of 0, one O atom nearby moves 1.6 Å, and then has 2 O at 1.46 Å. At a charge of +1, with one unpaired electron and 74% of the atoms' spin on four O, one O atom nearby moves 1.6 Å towards the site, and then has 2 O at 1.41 Å. At a charge of +2, with two unpaired electrons and 56% of the atoms' spin on two O, one O atom nearby moves 1.6 Å towards the site, and then has 2 O at 1.37 Å.", "These energies put the crystal 15 meV per atom above its competing phases of other formulas, which is within the functional's error, so it is taken as level with them, which narrows the chemical potentials' range or fixes them.", "Where a closed shell's last filled and first empty orbitals lay close in energy and were at least partly localised, our DFT code relaxed it in r²SCAN both without spin and as a triplet. For the charge of +2, where they lay 0.23 eV apart, the triplet was then relaxed in VASP too, and there it lies 0.40 eV lower than the closed shell, and so takes its place. No state with opposed spins and no net moment was sought.", "At a charge of 0 the defect can capture an electron from the conduction-band bottom, which frees 1.46 eV. Its luminescence isn't settled, since with the atoms held the charge of −1 didn't stay on the defect, so these numbers are only for information. The atoms then move, and give 1.67 eV to phonons, which is more than that, so it gives off no light. Of that relaxation, 0.16 eV is the correction for the cell's size, mostly for the ions' polarisation beyond it. The motion and its forces are only those within the cell. By the forces that set off that motion, the phonons' mean energy is 18 meV, and so the Huang–Rhys factor is 92. The two states' parabolas cross 0.01 eV up, which is the classical barrier to capture without light. Any error in HSE06's gap passes into these energies. This capture is at the level (0/−1), 1.44 eV above the valence-band top and 1.46 eV below the conduction-band bottom. That isn't among the levels above, since the state at a charge of −1 seems to miss being stable by 0.26 eV (which isn't settled) where it comes nearest. In that state, with one unpaired electron and 85% of the atoms' spin on two O, its 6 nearest O (at first 1.93 to 1.99 Å away) move by up to 0.2 Å outwards and 0.3 Å inwards, and two O have formed a bond of 1.32 Å.", "This method gives each carrier all of its band edge's move from r²SCAN to HSE06, or none of it, though a carrier may really take a part. Carriers that several atoms near the defect share are given none, which may leave the calculated state too low at a charge of +2, +1 and −2. So the energy at a charge of +2, +1 or −2 turns on that, and isn't settled. That leaves the list of stable charges and the levels (+2/+1) and (+1/0) unsettled.", "With the Fermi level at the conduction-band bottom, Ge on Ti's site and a distant vacancy of Ge together seem to cost less, so there this vacancy may turn into such a pair.", "These numbers aren't settled, and are only for information. The charges that came out stable are +2, +1, 0 and −4. With the Fermi level at the valence-band top, the formation energy came out at 5.43 eV at a charge of +2, 6.08 eV at +1 and 9.58 eV at −2. Counted from the valence-band top, the runs put the level (+2/+1) at 0.64 eV and the level (+1/0) at 0.95 eV.", "With the Fermi level at the valence-band top, the formation energy is 10.58 eV at a charge of −3. By these runs that charge is never stable.", "The size correction reaches 1.8 eV, so the energy at a charge of −4 is less sure. Each charge's spin was chosen at a k-point that splits degenerate levels, and in PBEsol unless another came close there or a triplet was run as above, so a higher one may be the true one. Only the nearest neighbours are listed, so longer bonds may be left out. In such a compound of Ti, HSE06's gap may be too wide as well as too narrow, and the levels' depths err with it. The edges' error also passes into the formation energies of charged states, and of those with a shallow or localised carrier.", "Separate calculations, on this crystal or similar ones, suggest that, at a charge of −3 or −4, the vacancy may have a lower structure than this search found, in which an atom of another element has left its own site for the empty one. So the values that this is estimated to change most aren't given, and others may be off by some tenths of an eV. The other values and notes are for the structures that were found, which may persist behind a barrier that wasn't calculated."]}, "run_times": {"this_property": ["Our DFT code, r²SCAN single point (6 atoms, 144 k-points): 5 s on 4 vCPUs (Intel Xeon 6975P-C).", "Our DFT code, HSE06 single point with band energies (6 atoms, 200 k-points, bands at 1 k-point): 20 s on 16 vCPUs (Intel Xeon).", "Our DFT code, r²SCAN single point with band energies (6 atoms, 432 k-points, bands at 4 k-points): 5 s on 4 vCPUs (AMD EPYC 9R45).", "Our DFT code, r²SCAN DFPT Γ-point phonons, permittivity and Born charges with their ground state (6 atoms, 252 k-points, further k-points of its own for the field's response): 43 s on 4 vCPUs (Intel Xeon 6975P-C).", "Our DFT code, r²SCAN DFPT Γ-point phonons with their ground state (6 atoms, 1,000 k-points): 91 s on 4 vCPUs (Intel Xeon Platinum 8488C).", "pydefect, finite-size charge corrections, 42 runs: 2 to 5 s each on 4 vCPUs, summing to 1.9 min.", "Our DFT code, r²SCAN relaxation of a supercell's atoms, to compare its spins, 2 runs (77 atoms, 1 k-point): 64 s (4 steps) and 5.5 min (spin-polarised, 9 steps) on 4 vCPUs (Intel Xeon).", "Its runs, timed or not, include those on the perfect crystal, and any on an element, but not those behind its hull of competing phases."]}}